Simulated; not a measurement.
{"formula": "V12Sn3Sb", "space_group": "Pmmm", "property": "magnetic ground state among collinear orders", "method": {"name": "r²SCAN", "program": "dft", "known_error": "On metals of V to Ni other than oxides and halides in our tests, it told rightly whether a magnet has a net moment or is an antiferromagnet in 82 of 96, made strong magnets' net moments 14% too large on average, and gave moments to 13 of 22 that have no magnetic order. Its competing phases and elements may have used any of our builds. Put on one zero, their energies agreed within 0.13 meV per atom in nine of ten, but about one magnetic run in fifty ended in another state."}, "notes": ["The moments are spins alone, and a site's is that within a sphere whose radius is about 0.4 of its atom's shortest bond.", "A label such as V1 counts that element's sites, in the structure's order.", "The values with spin–orbit coupling rest on a further run, with no atom moved and the spins started along c. All the others leave it out.", "Plain r²SCAN's moments in the antiferromagnetic metals that we tested were about right where the measured ones are large, but 1 to 2 μB too high where those are about 2 μB or less. Plain r²SCAN also gives moments, small or large, to many metals that have no magnetic order."], "caution": "Some of these results are doubtful; see the notes after them.", "structure": {"cell": {"a": 4.971, "b": 4.98, "c": 9.972}, "sites": [["V", "2m", 0, 0.2481, 0], ["V", "2n", 0, 0.2538, 0.5], ["V", "2s", 0.5, 0, 0.1245], ["V", "2s", 0.5, 0, 0.3768], ["V", "4x", 0.2502, 0.5, 0.2534], ["Sn", "1f", 0.5, 0.5, 0], ["Sn", "2q", 0, 0, 0.2522], ["Sb", "1h", 0.5, 0.5, 0.5]], "relaxed_in": "r²SCAN", "starting_structure": "a calculated one, made by putting other elements into a structure from the Materials Project or the Crystallography Open Database and relaxing it with the learned potential PET-OMat"}, "values": {"magnetic_order": "antiferromagnetic", "kind_of_order_is_decided_in_this_method": true, "net_moment_μB_per_formula_unit": 0.0, "site_moments_μB": {"V1": [1.33, -1.33], "V2": [0.79, -0.79], "V3": [1.33, -1.33], "V4": [0.96, -0.96], "V5": [1.17, -1.17, 1.07, -1.07]}, "with_spin_orbit": {"sizes_of_spin_moments_μB": {"V": {"from": 0.78, "to": 1.33}}}, "without_it_on_the_same_k_points": {"sizes_of_spin_moments_μB": {"V": {"from": 0.79, "to": 1.33}}}, "list_of_orders": [{"order": "spins opposed in all of the V2–V2 pairs at 2.44 Å, all of the V4–V4 pairs at 2.45 Å, all of the V3–V3 pairs at 2.45 Å and all of the V1–V2 pairs at 4.93 Å (0.3 to 1.0 μB on only 2/3 of the V)", "energy_meV_per_magnetic_atom": -6.9}, {"order": "spins opposed in all of the V2–V2 pairs at 2.44 Å, all of the V4–V4 pairs at 2.45 Å, all of the V3–V3 pairs at 2.45 Å and none of the V1–V2 pairs at 4.93 Å (0.2 to 1.0 μB on only 2/3 of the V)", "energy_meV_per_magnetic_atom": -6.9}, {"order": "spins opposed in all of the V2–V2 pairs at 2.44 Å, all of the V4–V4 pairs at 2.45 Å, all of the V3–V3 pairs at 2.45 Å and all of the V1–V2 pairs at 4.93 Å (0.4 to 1.0 μB on only 2/3 of the V)", "energy_meV_per_magnetic_atom": -6.8}, {"order": "the ground state's order (spins opposed in all of the V2–V2 pairs at 2.44 Å, all of the V4–V4 pairs at 2.45 Å, all of the V3–V3 pairs at 2.45 Å, all of the V5–V5 pairs at 2.46 Å, none at 4.90 Å and all of the V1–V2 pairs at 4.93 Å)", "energy_meV_per_magnetic_atom": -2.9}, {"order": "no moments", "energy_meV_per_magnetic_atom": 0}]}, "ground_state": {"method": "r²SCAN", "program": "dft", "energy_above_hull_meV_per_atom": 16}, "notes_on_the_results": {"notes": ["By their coarse meshes of k-points, the list's energies can be several meV off.", "Spins are opposed in all of the V2–V2 pairs at 2.45 Å and in all of the V4–V4 pairs at 2.46 Å.", "This is the lowest state found from 42 collinear starts. The list's distances and energies, per V, are from rougher runs with fewer k-points, on the structure relaxed from parallel spins. With the two compared states relaxed and with the full k-points, this state lies 16.9 meV per V below the state without moments. The order that is lowest in the list has no final run to set against this one, so the pattern of the opposed spins is in doubt. The list leaves out further states, from −5.6 up.", "In its magnetic order, a distortion shifts atoms by up to 0.05 Å, which is averaged out in the structure that is given."]}}